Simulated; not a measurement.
{"formula": "Na3Bi", "space_group": "Fm-3m", "property": "effective masses", "method": {"name": "r²SCAN+rVV10 without spin–orbit coupling or phonons, as the bare bands' conductivity masses, averaged over each edge's carriers at 300 K", "program": "The DFT code and BoltzTraP2 26.3.1", "known_error": "In our tests on two lead chalcogenides, of whose gaps spin–orbit coupling takes much, masses without it were about four times the measured ones or more."}, "notes": ["The distance to the next band is the least at one k-point, among the states within 0.1 eV of the edge.", "A density-of-states mass gives the effective density of states at 300 K, and can lie under the conductivity mass where a band isn't parabolic.", "Spin–orbit coupling splits a degenerate valence top, and in our tests on nine cubic crystals made the holes' density-of-states mass 1.8 times lighter.", "The remaining notes are on the crystal's structure and ground state.", "Without spin–orbit coupling, the gap in r²SCAN+rVV10 of a compound of Pb, Bi or Po can be far wider than the real one, as it is in PbTe and Bi₂Te₃.", "With spin–orbit coupling a gap in r²SCAN+rVV10 is usually too narrow, so it needn't be nearer the real one than the gap without."], "caution": "Some of these results are doubtful; see the notes after them.", "values": {"electron_mass_mₑ": 0.039, "electron_density_of_states_mass_mₑ": 0.033, "effective_density_of_conduction_states_at_300_K_per_cm3": 1.5e+17, "conduction_bottom_at": "Γ", "distance_to_the_next_conduction_band_eV": 3.86, "hole_mass_mₑ": 0.71, "hole_density_of_states_mass_mₑ": 3.7, "effective_density_of_valence_states_at_300_K_per_cm3": 1.8e+20, "valence_top_at": "Γ", "distance_to_the_next_valence_band_eV": 0.0}, "structure": {"cell": {"a": 7.564}, "sites": [["Na", "4a", 0, 0, 0], ["Na", "8c", 0.25, 0.25, 0.25], ["Bi", "4b", 0.5, 0.5, 0.5]], "relaxed_in": "r²SCAN+rVV10", "starting_structure": "a calculated one from the Materials Cloud three-dimensional crystals database, as copied in the data set Massive Atomic Diversity"}, "ground_state": {"method": "r²SCAN+rVV10", "program": "dft", "energy_above_hull_meV_per_atom": 10, "magnetic_order": "none"}, "notes_on_the_results": {"notes": ["Spin–orbit coupling, which is left out, takes much of HSE06's gap, so the real masses may be far from these, and even several times lighter.", "Three bands meet at the valence top.", "With spin–orbit coupling HSE06 leaves little or no gap, so the real crystal may be a semimetal without these band edges.", "The remaining notes are on the crystal's structure and ground state.", "The crystal lies 10 meV per atom above another structure of this formula, a measured one (COD 1010291) in space group P6_3/mmc."]}, "run_times": {"this_property": ["r²SCAN+rVV10 single point with band energies, 7 runs (4 atoms, 6×6×6 k-mesh): from 5 s (bands at 29 k-points) to 11 s (bands at 320 k-points) on 4 vCPUs (AMD EPYC), summing to 58 s.", "BoltzTraP2, band interpolation and Boltzmann transport (4 atoms, 4 bands, 551 irreducible k-points): 23 s on 4 vCPUs (AMD EPYC).", "Together these used 5.4 vCPU-minutes."]}}